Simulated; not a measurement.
{"formula": "LaInGeSe4", "space_group": "P2_1", "property": "spin–orbit splittings at the band edges", "method": {"name": "r²SCAN with spin–orbit coupling", "program": "dft", "known_error": "In our tests on 11 semiconductors with no atom heavier than tellurium, r²SCAN's split-off energies were typically 5% under the measured ones (in Carrier and Wei, arXiv:cond-mat/0403409), while its gaps are usually too narrow, and its spin splittings have had only one test against measurement (Sakano et al., arXiv:1205.3005)."}, "notes": ["The bands, and so the gap, were made self-consistent with spin–orbit coupling, with no atom moved.", "Coordinates of k are in the reciprocal axes of the conventional cell.", "The remaining notes are on the crystal's structure and ground state.", "The gap in r²SCAN+rVV10 is typically 20 to 30% too narrow, by our tests."], "structure": {"cell": {"a": 6.873, "b": 7.046, "c": 8.628, "beta": 107.65}, "sites": [["La", "2a", 0.2317, 0, 0.0564], ["In", "2a", 0.2707, 0.9546, 0.5669], ["Ge", "2a", 0.2169, 0.5259, 0.8073], ["Se", "2a", 0.0089, 0.2539, 0.7678], ["Se", "2a", 0.0261, 0.2739, 0.2442], ["Se", "2a", 0.4151, 0.5683, 0.0836], ["Se", "2a", 0.4182, 0.5396, 0.6311]], "relaxed_in": "r²SCAN+rVV10", "starting_structure": "a calculated one from the Open Quantum Materials Database"}, "values": {"r²SCAN_gap_without_the_coupling_eV": 1.2, "r²SCAN_gap_with_the_coupling_eV": 1.17, "valence_top_at": "near k = (0.04, 0, −0.46)", "conduction_bottom_at": "zone-boundary point k = (0.5, 0, −0.5)", "valence_spin_splitting_meV": 15, "valence_spin_splitting_coefficient_α_eV_Å": 0.18, "conduction_spin_splitting_meV": 0, "conduction_spin_splitting_coefficient_α_eV_Å": 0.08}, "ground_state": {"method": "r²SCAN+rVV10", "program": "dft", "energy_above_hull_meV_per_atom": 120, "magnetic_order": "none"}, "notes_on_the_results": {"notes": ["Without the coupling, neither edge is a threefold level that lies clear of the other bands, so no split-off energy is given.", "Spins at the valence edge: the band's two branches lie 15 meV apart. The edge lies 0.058 Å⁻¹ from the zone-boundary point k = (0, 0, 0.5), where time reversal makes them meet, and 5.7 meV higher than the band there. Near that point they part by 2αk, with a linear coefficient α of 0.18 eV Å along [1 0 3] and 0.05 across it. The spins mix Rashba's pattern with a radial one. Their component along any one axis makes up at most 87% of their squared length, with each direction of k weighted by its splitting squared. Rashba's pattern makes up 73% of the spins' squared length, with the same weights.", "Spins at the conduction edge: the band's two branches lie within 1 meV of each other. Near the zone-boundary point k = (0.5, 0, −0.5) they part by 2αk, with a linear coefficient α of 0.08 eV Å roughly along [3 0 −2] and next to nothing across it. The spins keep mostly to one axis, roughly along [1 0 0]. Their component along it makes up 92% of their squared length, with each direction of k weighted by its splitting squared. Rashba's pattern makes up 35% of the spins' squared length, with the same weights."]}, "run_times": {"this_property": ["r²SCAN single point, 2 runs (14 atoms): 14 s (24 k-points) and 35 s (96 k-points) on 4 vCPUs (AMD EPYC).", "r²SCAN single point with band energies (14 atoms, 24 k-points, bands at 76 k-points): 19 s on 16 vCPUs (AMD EPYC).", "r²SCAN single point with band energies, 2 runs (14 atoms, 24 k-points): 26 s (bands at 19 k-points) and 34 s (bands at 30 k-points) on 4 vCPUs (AMD EPYC).", "r²SCAN+SOC single point with band energies (14 atoms, 24 k-points, with a search for the band edges over many further k-points): 96 s on 16 vCPUs (AMD EPYC).", "Together these used 38 vCPU-minutes."]}}